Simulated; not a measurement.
{"formula": "NbCuSn", "space_group": "Pnma", "property": "electric field gradients and quadrupole couplings", "method": {"name": "r²SCAN", "program": "dft", "known_error": "In our tests on 74 crystals, 83 quadrupole couplings of various elements lay typically 10% from the measured ones, and within 25% four times in five, though small ones can be far off."}, "notes": ["The gradients are for atoms at rest. Vzz is the tensor's principal value of largest size. A coupling is the size of eQVzz/h, for the isotope's tabulated quadrupole moment Q (Stone, IAEA, INDC(NDS)-0833, 2021).", "Spin–orbit coupling is left out, which can move the gradients at and beside Sn. In our tests it moved some heavy elements' by next to nothing, and Bi's in Bi₂Se₃ by over half."], "caution": "Some of these results are doubtful; see the notes after them.", "values": {"sites": {"Nb": {"Vzz_1e21_V_per_m2": -2.92, "asymmetry": 0.03, "isotope": "93Nb", "quadrupole_coupling_size_MHz": 22.6, "highest_NQR_line_MHz": 3.77}, "Cu": {"Vzz_1e21_V_per_m2": 3.14, "asymmetry": 0.5, "Vzz_axis": "at 16° to its shortest bond (to Sn)", "isotope": "63Cu", "quadrupole_coupling_size_MHz": 16.7, "highest_NQR_line_MHz": 8.7}, "Sn": {"Vzz_1e21_V_per_m2": 9.35, "asymmetry": 0.47}}}, "structure": {"cell": {"a": 6.638, "b": 3.915, "c": 7.89}, "sites": [["Nb", "4c", 0.0039, 0.25, 0.1641], ["Cu", "4c", 0.2887, 0.25, 0.8914], ["Sn", "4c", 0.1805, 0.25, 0.5896]], "relaxed_in": "r²SCAN", "starting_structure": "a calculated one from the Alexandria database"}, "ground_state": {"method": "r²SCAN", "program": "dft", "energy_above_hull_meV_per_atom": 60, "magnetic_order": "none"}, "notes_on_the_results": {"notes": ["By Löwdin's projections, Cu's d orbitals hold 9.70 electrons, and dxy + dx²−y² − (dxz + dyz)/2 − dz² is −0.01, with z along the axis of Vzz. These counts move charge from anions to cations, so they compare only between sites with like neighbours, and to about 0.03 electron. A positive imbalance makes Vzz more positive, but uneven p orbitals, which aren't counted, often outweigh it.", "At Nb and Sn, a coarser mesh of k-points may change the gradient by up to a quarter, or by 0.04 × 10²¹ V/m² where it is small."]}, "run_times": {"this_property": ["r²SCAN single point with electric field gradients (12 atoms, 924 k-points): 28 s on 16 vCPUs (Intel Xeon).", "r²SCAN single point with electric field gradients (12 atoms, 420 k-points): 44 s on 4 vCPUs (Intel Xeon).", "r²SCAN single point (12 atoms, 420 k-points): 66 s on 4 vCPUs (Intel Xeon).", "Together these used 15 vCPU-minutes."]}}